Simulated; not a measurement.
{"fragment": "HCOO", "formula": "CHO2", "covered_by": "Cl*, 6 in the cell, or 5.3 a nm²", "face": "Mo(110)", "about": "Part of a network of reactions for the thermal atomic layer deposition of Mo on itself. The slab was cut from the crystal at rev-vdW-DF2's lattice (a = 3.149 Å), and is 6.7 Å thick, with its lowest 50% of atoms held. In rev-vdW-DF2's tests of this slab with Cl, CO and an adatom, a finer k-mesh than the energies' moved an energy of adsorption by up to 0.03 eV (1.5%), a wider cell (where the site was the same) by 0.02 eV (0.8%), and more held layers by 0.02 eV (0.9%), where the percentages are of those energies' mean size. ", "method": "Plane-wave PAW DFT in our DFT code. rev-vdW-DF2 made the structures and vibrations, from starts that learned potentials proposed, and r²SCAN+rVV10, optB88-vdW and RPBE are single points on those structures. optB88-vdW is close kin to rev-vdW-DF2, so their agreement shows little. RPBE has no dispersion, so it binds large fragments too weakly, to the slab and to each other. A star marks what is adsorbed. Energies are electronic, with no zero-point energy unless they say so. PET-MAD ran with D3 dispersion. The slab is Mo64, with its lowest 32 atoms held, in a cell of 1.12 nm² by 22.5 Å, with a dipole correction. Its k-mesh is 2×2 shifted for structures and 3×3 for energies, which are extrapolated from a Gaussian smearing of 0.2 eV. Each energy had a search for lower electronic states. rev-vdW-DF2's also tested for a magnet, and the other methods have spin only where it found one. In a bond or a structure the slab's atoms are marked (s) and the layer's (l), and z is from the slab's highest atom under the layer alone. Atoms count as bonded within 1.22 times the sum of their covalent radii plus 0.1 Å, and hollows of different stacking aren't told apart. Wavenumbers are with the slab held still, so by the reduced mass the stretch of a bond to one of its atoms is too low, by up to about half where that atom is much the lighter. The layer is held still too, so the stretch of a heavy atom's bond to one of its light atoms can be several times too low. The layer's copies are spectators, and whatever the equation names is added to them. Every structure has that same count, which stay whole on the slab but are arranged anew, and its energy is taken against the layer alone, as its own search arranged it, which needn't be the lowest way. What is added can squeeze the spectators into the rest of a small cell, which can cost more than on a wide face at this coverage. Only a metal atom that is added, bare or in a complex, may bond to spectators, and not if one of its ligands is their like. Any other bond to one counts as another species, and so as another step. Whether such a layer would form, or last at a process's temperature, isn't tested here.", "the_layer_alone_in_rev-vdW-DF2": {"copies_by_their_bonds": {"Cl to 3 Mo": 6}}, "known_errors": ["Against 9 binding energies of H, O and small molecules on Ru, Rh and Ir, derived from measurements, the mean absolute error was 0.33 eV (29% of the mean size) in rev-vdW-DF2, 0.49 (43%) in r²SCAN+rVV10, 0.33 (29%) in optB88-vdW and 0.29 (25%) in RPBE. In rev-vdW-DF2, all of them were too strong. RPBE's error is mostly that of NH₃ and two alkanes, which it binds too weakly or not at all. In rev-vdW-DF2, 7 differences between them of over 0.2 eV (0.61 on average) were 25% off, and 100% had the right sign. So rev-vdW-DF2 missed our pass mark (0.2 eV and 25%, with differences under 50% off and 85% right in sign). Trends between faces are barely tested. No measured case had a halogen, a precursor or a large ligand, or was on Mo or a compound.", "That check is of clean faces. Among spectators only two values were checked, water's binding among O on Ru and CO's barrier to burning among O on Rh (with 0.44 of a layer, against the measured 0.5), and the mean absolute error was 0.18 eV (20% of the mean size) in rev-vdW-DF2, 0.33 (37%) in r²SCAN+rVV10, 0.18 (21%) in optB88-vdW and 0.27 (30%) in RPBE. These are too few for a pass.", "A lower arrangement may exist. A fragment that is no step's reactant has seldom had such a start.", "Of 161 random states and tops on covered faces, a search twice as long from another seed found one lower by over 0.1 eV for 29 (18%), by 1.12 eV at most, and only a higher one for 25. It found one for 1 of the 2 that had none.", "In 14 random cases with no spin in the narrower cells, VASP's r²SCAN+rVV10 gave the saddles' heights over their two ends within 0.008 eV of this program's on average (1.0% of their mean size), and 0.04 eV at worst."], "search": "The learned potential PET-MAD relaxed 72 starts, and then 32 changes to the lowest. Another learned potential relaxed the lowest again. DFT relaxed 5 of the proposed structures.", "reaction": "2 H2O(g) + CH4(g) → HCOO* + 3.5 H2(g)", "its_energy_eV": {"covered": {"rev-vdW-DF2": 0.25, "r²SCAN+rVV10": 0.33, "optB88-vdW": 0.08, "RPBE": 1.34, "range": "1.26 eV, 252% of their mean size (0.25 eV without RPBE)", "signs": "agree"}, "clean": {"rev-vdW-DF2": -0.16, "r²SCAN+rVV10": -0.11, "optB88-vdW": -0.26, "RPBE": 0.98}}, "rise_from_the_clean_face_eV": {"rev-vdW-DF2": 0.41, "r²SCAN+rVV10": 0.43, "optB88-vdW": 0.34, "RPBE": 0.35, "range": "0.09 eV, 24% of their mean size (0.09 eV without RPBE)", "signs": "agree"}, "in_rev-vdW-DF2": {"bonded": "O to 1 Mo (×2)", "bonded_on_the_clean_face": "O to 2 Mo (×2); C to 2 Mo", "bonds_to_the_slab_Å": {"O1–Mo(s)": [2.1], "O4–Mo(s)": [2.12]}, "own_bonds_Å": {"O1–C2": 1.27, "C2–H3": 1.1, "C2–O4": 1.27}, "bader_charge_e": -0.68, "bader_charges_e": {"O1": -1.16, "C2": 1.56, "H3": 0.08, "O4": -1.16}, "work_function_eV": {"the_layer_alone": 4.61, "with_it": 4.4}, "wavenumbers_cm-1": "106 147 163 309 328 345 729 945 1305 1317 1482 2984", "to_the_nearest_spectators_Å": ["O4–Cl(l) 3.20", "O1–Cl(l) 3.23", "O4–Cl(l) 3.34"], "structure_Å": "O1 0.00 0.00 2.10; C2 1.13 0.06 2.67; H3 1.15 0.06 3.77; O4 2.24 0.13 2.06; Mo(s) -0.27 0.04 0.02; Mo(s) 2.42 0.08 -0.06; Cl(l) 4.94 -1.58 1.85; Cl(l) -2.79 1.60 1.79; Cl(l) 3.01 3.37 1.84"}, "run_times": ["a search for a fragment's layers with the learned potential PET-MAD (80 atoms): 1,005 s on 16 vCPUs (AMD EPYC).", "anneals by molecular dynamics, and relaxations with a learned potential, and not DFT (70 atoms): 75 s on one shared H100.", "relaxations with a learned potential, and not DFT, 2 runs (70 to 74 atoms): 1 to 2 s each on one shared H100.", "rev-vdW-DF2 relaxation of a slab in our DFT code, 10 runs (70 to 74 atoms): 36 to 338 s each on 16 vCPUs (AMD EPYC, Intel Xeon).", "rev-vdW-DF2 single point on a slab in our DFT code, with a search for lower electronic states, 3 runs (70 to 74 atoms): 20 to 396 s each on 16 vCPUs (AMD EPYC).", "a search for a fragment's poses with the learned potential PET-MAD (68 atoms): 319 s on 16 vCPUs (AMD EPYC).", "a search for a fragment's poses among spectators with the learned potential PET-MAD (74 atoms): 222 s on 16 vCPUs (AMD EPYC).", "r²SCAN+rVV10 single point on a slab in our DFT code, with a search for lower electronic states, 2 runs (70 to 74 atoms): 107 to 152 s each on 16 vCPUs (AMD EPYC).", "optB88-vdW single point on a slab in our DFT code, with a search for lower electronic states, 2 runs (70 to 74 atoms): 40 to 71 s each on 16 vCPUs (AMD EPYC).", "RPBE single point on a slab in our DFT code, with a search for lower electronic states, 2 runs (70 to 74 atoms): 29 to 117 s each on 16 vCPUs (AMD EPYC).", "rev-vdW-DF2 force constants of an adsorbate by finite differences in our DFT code (74 atoms): 646 s on 16 vCPUs (AMD EPYC)."]}